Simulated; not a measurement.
{"formula": "Mg8Rh2Cu", "space_group": "C2/m", "property": "optical response and colour of a metal", "method": {"name": "r²SCAN", "program": "dft", "known_error": "In our tests on 21 metals, its reflectance near 633 nm missed the measured one by 4 percentage points in the median, but by 19 to 28 in copper, TiN and AuAl₂, and in an earlier test by 38 in VN."}, "notes": ["The spectrum is that of independent particles, without local fields or spin–orbit coupling. The free electrons' damping isn't calculated, but taken as 0.1 eV. The transitions between bands are smeared by 0.1 eV, and their lifetimes, which would smooth peaks and dips, are left out.", "A reflectance is a flat surface's at normal incidence, and the colour is that of its mirror reflection in daylight. They and ε are means over polarisations. The film is free-standing and has that mean ε, and the sunlight is AM1.5G. The sphere is far smaller than the wavelength, and a value for a range is a mean over photon energy.", "The lowest plasmon is taken as the first energy at which ε₁ rises through zero with an ε₂ under 2, or under 5 if that zero is sharp. The strongest peak of energy loss can lie far higher. Over 8 eV ε₁ often grazes zero, so the plasmon can be many eV wide, and another zero could have counted. Its energy hasn't been tested against measurement."], "values": {"unscreened_plasma_energy_of_free_electrons_eV": 5.06, "least_unscreened_plasma_energy_over_polarisations_eV": 4.94, "polarisation_of_plasmon_and_onset": "none, as they are those of the mean ε", "lowest_plasmon_eV": 12.57, "interband_onset_eV": null, "reflectance_percent": {"450 nm": 62, "550 nm": 63, "633 nm": 60, "650 nm": 60}, "permittivity_at_633_nm": {"ε1": -6.3, "ε2": 18}, "interband_ε2": {"0.5 eV": 68, "0.75 eV": 57, "1 eV": 33, "1.25 eV": 27, "1.5 eV": 20, "2 eV": 18, "3 eV": 9.5, "5 eV": 3.7}, "plasmonic_quality_−ε1/ε2_at_633_nm": 0.36, "colour_CIELAB": {"L*": 83, "a*": -2, "b*": 0, "C*": 2}, "sunlight_absorbed_by_an_opaque_piece_percent": 31, "daylight_through_a_10_nm_film_percent": 24, "width_of_hyperbolic_range_eV": 0.0, "absorption_of_a_small_sphere_in_water_um2_per_um3": {"400 to 700 nm": 18, "700 to 1350 nm": 4.7}, "mean_interband_ε2_from_800_to_2500_nm": 40}, "structure": {"cell": {"a": 14.217, "b": 4.447, "c": 6.724, "beta": 113.25}, "sites": [["Mg", "4i", 0.117, 0, 0.4493], ["Mg", "4i", 0.1741, 0, 0.9204], ["Mg", "4i", 0.3375, 0, 0.7753], ["Mg", "4i", 0.4642, 0, 0.2642], ["Rh", "4i", 0.2923, 0, 0.3469], ["Cu", "2a", 0, 0, 0]], "relaxed_in": "r²SCAN", "starting_structure": "a calculated one from the Alexandria database"}, "ground_state": {"method": "r²SCAN", "program": "dft", "energy_above_hull_meV_per_atom": 52, "magnetic_order": "none"}, "notes_on_the_results": {"notes": ["The free electrons' plasma energy is 5.06 eV (5.2 along b, 5.0 at 42° from a and 4.9 at 19° from c). With the transitions between bands, the lowest plasmon lies at 12.57 eV, where the mean ε₁ rises through zero and ε₂, with the free electrons' part, is 0.67.", "The mean ε₂ of the transitions between bands is already over 1 at 0.3 eV, the lowest energy that is looked at, so no onset is given. A clear window, in which it stays under 1 just above the plasmon, is looked for only where the plasmon lies under 5 eV.", "At 633 nm, depending on the polarisation, the reflectance runs from 58 to 62%, a contrast of 3 points by the unrounded values.", "The absorption of a small sphere of it in water has no strong, clear peak between 0.5 and 5 eV, but rises to 141 μm² per μm³ by 5 eV. The sphere's plasmon needs ε₁ near −3.5 and a small ε₂."]}, "run_times": {"this_property": ["r²SCAN single point with independent-particle optics (11 atoms, 320 k-points, 80-point k-mesh for the optics, 136 bands, k·p interpolation between the k-points): 45 s on 16 vCPUs (AMD EPYC)."]}}